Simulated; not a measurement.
{"formula": "Ca2Pd3O8", "space_group": "R-3m", "property": "electric field gradients and quadrupole couplings", "method": {"name": "r²SCAN", "program": "dft", "known_error": "In our tests on 74 crystals, 83 quadrupole couplings of various elements lay typically 10% from the measured ones, and within 25% four times in five, though small ones can be far off."}, "notes": ["The gradients are for atoms at rest. Vzz is the tensor's principal value of largest size. A coupling is the size of eQVzz/h, for the isotope's tabulated quadrupole moment Q (Stone, IAEA, INDC(NDS)-0833, 2021). A site's number counts its element's sites in the structure's order.", "The remaining notes are on the crystal's structure and ground state.", "In our tests on compounds of Rh, Ir, Pd, Pt or Au with oxygen or a halogen, the gap in r²SCAN was typically 30 to 50% narrower than HSE06's, which may itself be too wide."], "caution": "The crystal's structure or ground state is in some doubt; see the notes after the results.", "structure": {"cell": {"a": 6.118, "c": 15.475}, "sites": [["Ca", "6c", 0, 0, 0.3531], ["Pd", "9d", 0.5, 0, 0.5], ["O", "6c", 0, 0, 0.103], ["O", "18h", 0.1499, 0.8501, 0.2375]], "relaxed_in": "r²SCAN", "starting_structure": "a guess, made by putting other elements into another crystal's structure, and relaxing or resizing it with learned potentials"}, "values": {"sites": {"Ca": {"Vzz_1e21_V_per_m2": -3.7, "asymmetry": 0.0, "isotope": "43Ca", "quadrupole_coupling_size_MHz": 3.65, "highest_NQR_line_MHz": 0.783}, "Pd": {"Vzz_1e21_V_per_m2": null}, "O1": {"Vzz_1e21_V_per_m2": -6.12, "asymmetry": 0.0, "Vzz_axis": "along c", "isotope": "17O", "quadrupole_coupling_size_MHz": 3.79, "highest_NQR_line_MHz": 1.14}, "O2": {"Vzz_1e21_V_per_m2": -14.3, "asymmetry": 0.4, "Vzz_axis": "at 88° to its shortest bond (to Pd)", "isotope": "17O", "quadrupole_coupling_size_MHz": 8.86, "highest_NQR_line_MHz": 2.58}}}, "ground_state": {"method": "r²SCAN", "program": "dft", "energy_above_hull_meV_per_atom": 0, "magnetic_order": "none"}, "notes_on_the_results": {"notes": ["In 10²¹ V/m², Vzz comes out as +9.59 (asymmetry 0.15) at Pd. That isn't given as a value, since it's what is left of large parts that cancel, on which our codes have disagreed.", "By Löwdin's projections, O1's p orbital along the axis of Vzz holds 1.69 electrons, and the two across it 1.55 each on average; O2's p orbital along the axis of Vzz holds 1.86 electrons, and the two across it 1.53 each on average. These counts move charge from anions to cations, so they compare only between sites with like neighbours, and to about 0.03 electron. In our tests such counts followed large changes of a gradient, but not always those of about 10%.", "The remaining notes are on the crystal's structure and ground state.", "Learned potentials relaxed some other structures of this formula and put them higher, and DFT didn't calculate them, so one may still be lower."]}, "run_times": {"this_property": ["r²SCAN single point with electric field gradients (13 atoms, 6×6×6 k-mesh): 9 s on 4 vCPUs (AMD EPYC).", "r²SCAN single point (13 atoms, 6×6×6 k-mesh): 8 s on 4 vCPUs (AMD EPYC).", "Together these used 68 vCPU-seconds."]}}